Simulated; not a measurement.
{"formula": "GeSb2Te4", "space_group": "R3m", "property": "point defect", "of": {"defect": "Te on Sb's site", "site": ["Sb", "3a", 0, 0, 0.5739]}, "method": {"name": "HSE06 supercell at one k-point, with the atoms held where r²SCAN+rVV10 left them after a search in PBEsol, and corrected for its size", "program": "VASP 6.6.1, with our DFT code for the band gap and the permittivities, our DFT code for the step to the valence-band top, and pydefect 0.10.1 for the correction", "known_error": "This sort of defect wasn't checked systematically, but donors' levels deeper than 0.1 eV were 0.3 eV from measured ones on average, and anion vacancies' 0.5 eV. Any check of this hybrid's levels against measurement, here or in the notes, used r²SCAN's step from the supercell's highest filled level to the valence-band top. None was repeated with the hybrid's own step, which is used here. That step is calculated in our DFT code, and is taken to be the same in VASP. At its one k-point the perfect supercell has relaxed to a structure that differs by 0.05 Å (root mean square) from the crystal's own cell. The band edges are that cell's, and the supercell's may differ, so the levels' places in the gap are less sure."}, "notes": ["Only the nearest neighbours are listed, so longer bonds may be left out.", "The remaining notes are on the crystal's structure and ground state.", "Without spin–orbit coupling, a narrow gap in r²SCAN+rVV10 of a compound of Sb, Te, Hg or Tl can be too wide as well as too narrow.", "With spin–orbit coupling a gap in r²SCAN+rVV10 is usually too narrow, so it needn't be nearer the real one than the gap without."], "caution": "Some of these results are doubtful; see the notes after them.", "structure": {"cell": {"a": 4.243, "c": 41.948}, "sites": [["Ge", "3a", 0, 0, 0], ["Sb", "3a", 0, 0, 0.1452], ["Sb", "3a", 0, 0, 0.5739], ["Te", "3a", 0, 0, 0.2821], ["Te", "3a", 0, 0, 0.4379], ["Te", "3a", 0, 0, 0.7], ["Te", "3a", 0, 0, 0.8603]], "relaxed_in": "r²SCAN+rVV10", "starting_structure": "a calculated one from the Materials Project"}, "values": {"host_band_gap_eV": 0.4, "stable_charges": [1, -1], "further_charges_may_be_stable": true, "transition_levels": [{"charges": "+1/-1", "above_valence_band_eV": 0.16, "below_conduction_band_eV": 0.24}]}, "ground_state": {"method": "r²SCAN+rVV10", "program": "our DFT code", "energy_above_hull_meV_per_atom": 15, "magnetic_order": "none"}, "notes_on_the_results": {"notes": ["Charges from +1 to −1 were calculated, in a supercell of 49 atoms whose images lie 11.2 Å apart. There, at one mean-value k-point, away from Γ, VASP relaxed twelve defect structures with PBEsol, and then, with r²SCAN+rVV10, the best at each charge that the defect held. A relaxation stops, often at its first step in the second functional, once it is predicted to gain under 4 meV more in the first or 8 meV in the second, and that gain is counted. One that runs out of steps may have up to 50 meV left. The size correction (after Kumagai and Oba) uses a static permittivity of 34 to 156 by axis, from our DFT code's perturbation theory with r²SCAN. That functional gives this crystal a direct gap of only 0.25 eV, so the permittivity is a rough one, from a coarse k-mesh that avoids the points of high symmetry. Of two sites it is on the one that is lowest at a charge of +1, by 0.01 eV in PBEsol. Its other charges were started only there, and on another site its levels may differ.", "VASP then ran HSE06 on three of the defect's structures and on the perfect cell, with the atoms held. Those are the states that were stable in r²SCAN or might become so, and the hybrid hasn't tested any other charge. The valence-band top is the perfect cell's highest level, moved by HSE06's own step from its k-point to the true top, and the gap of 0.4 eV is HSE06's by our DFT code. Spin–orbit coupling is left out, and may narrow that gap by up to a few tenths of an eV. The step from the perfect cell's highest filled level to the valence-band top is 0.39 eV, by two HSE06 runs in our DFT code on r²SCAN+rVV10's structures: the perfect supercell at its one k-point, and the crystal's own cell on a k-mesh. Having only one k-point shifts that level, usually downwards through the exact exchange, and counting the step from it cancels that error.", "As the Fermi level rises through the gap, the defect's charge goes from +1 to −1. (+1/−1) lies 0.16 eV above the valence-band top and 0.24 eV below the conduction-band bottom. It takes more than one electron at once, but there the charge 0 lies 0.05 eV higher, so near that a negative U isn't shown.", "Counting from the valence-band top, the study from r²SCAN+rVV10's energies, in the same gap, has (+1/−1) at 0.18 eV.", "At a charge of +1, it has 6 Te at 3.02 to 3.21 Å, where Sb had 6 Te at 3.00 to 3.14 Å. At a charge of −1, it has 6 Te at 2.96 to 3.37 Å, where Sb had 6 Te at 3.00 to 3.14 Å.", "Not every starting structure settled in the search for a distortion that traps a hole at a charge of −1, so a lower state at a charge of 0 may have been missed.", "The remaining notes are on the crystal's structure and ground state.", "Another structure of this formula, one from Alexandria in space group R-3m, lies 7 meV per atom below the crystal."]}, "run_times": {"this_property": ["Our DFT code, r²SCAN single point, 2 runs (7 atoms): 5 s (49 k-points) and 8 s (196 k-points) on 4 vCPUs (AMD EPYC 9R45).", "Our DFT code, r²SCAN single point with band energies, 4 runs (7 atoms): from 6 s (121 k-points, bands at 3 k-points) to 14 s (121 k-points, bands at 88 k-points) on 4 vCPUs, summing to 39 s.", "Our DFT code, HSE06 single point with band energies, 2 runs (7 atoms, 100 k-points, bands at 3 k-points): 74 to 80 s each on 16 vCPUs (AMD EPYC).", "Our DFT code, r²SCAN DFPT permittivity and Born charges with their ground state (7 atoms, 49 k-points): 4.8 min on 4 vCPUs (Intel Xeon 6975P-C).", "Our DFT code, r²SCAN DFPT Γ-point phonons with their ground state (7 atoms, 49 k-points): 14 min on 4 vCPUs (AMD EPYC 9R45).", "pydefect, finite-size charge corrections, 13 runs: 2 to 4 s each on 4 vCPUs, summing to 31 s.", "Our DFT code, HSE06 single point of the perfect supercell for the step to the valence-band top (49 atoms, 1 k-point): 34 s on 16 vCPUs (Intel Xeon).", "Our DFT code, HSE06 single point with band edges for the step to the valence-band top (7 atoms, 98 k-points): 71 s on 16 vCPUs (Intel Xeon).", "Its runs, timed or not, include those on the perfect crystal, and the semilocal search for the defect's structures."]}}